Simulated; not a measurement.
{"formula": "CuFeO2", "space_group": "R-3m", "property": "relaxed structure and ground state", "method": {"name": "HSEsol", "program": "dft", "in_general": "The crystal is relaxed with density functional theory in a plane-wave PAW code, using HSEsol, a hybrid of PBEsol with a quarter of exact exchange at short range, with spin. DFT starts from a learned potential's guess (PET-MAD or PET-OMat) where that lies near the starting structure, and from the starting structure too where the guess goes far. A few collinear magnetic orders are tried wherever a moment survives, and the relaxation keeps the starting symmetry unless such an order lowers it. All this is at 0 K, for perfectly ordered crystals, without zero-point energy, spin–orbit coupling, a Hubbard U or long-range dispersion forces. Here r²SCAN relaxes each crystal first and searches its magnetic orders. HSEsol then relaxes it again on a coarser k-mesh, and its energy is corrected to the usual mesh by the change that r²SCAN shows between the two. In HSE06, where we tested it, that leaves an error of about 2 meV per atom in an insulator, and up to 20 in a metal. Where both functionals give a crystal no moments and a gap of over 0.15 eV, and r²SCAN shows that the coarser mesh displaces its structure, that is corrected in the same way.", "caveats": ["HSEsol keeps HSE06's screening length, which HSE06's authors chose partly by its agreement with 13 solids' measured band gaps, and this crystal may have been among them."]}, "values": {"volume_Å3_per_atom": 11.11, "density_g_per_cm3": 5.66, "formation_energy_eV_per_atom": -1.302, "band_gap_eV": 1.78, "least_direct_gap_eV": 1.79, "magnetic_order": "antiferromagnetic", "net_spin_moment_μB_per_formula_unit": 0.0, "largest_atomic_spin_moment_μB": 4.03}, "structure": {"cell": {"a": 3.006, "c": 17.031}, "sites": [["Cu", "3a", 0, 0, 0], ["Fe", "3b", 0, 0, 0.5], ["O", "6c", 0, 0, 0.1067]], "relaxed_in": "HSEsol", "starting_structure": "a measured one from the Crystallography Open Database", "before_relaxation": {"space_group": "R-3m", "cell": {"a": 3.035, "c": 17.166}, "sites": [["Cu", "3a", 0, 0, 0], ["Fe", "3b", 0, 0, 0.5], ["O", "6c", 0, 0, 0.104]]}}, "measured": ["Measured at an unlisted temperature: a = 3.035 Å and c = 17.166 Å (Solid State Sciences 5, 1239, 2003; COD 1533117). The relaxed volume is 2.7% smaller. In the measured cell, the relaxed fractional coordinates put every atom within 0.05 Å of its measured place."], "notes_on_the_results": {"notes": ["Relaxed CuFeO₂: space group R-3m, 4 atoms in the primitive cell, 11.11 Å³ per atom, 5.66 g/cm³", "Neighbours: Cu has 2 O at 1.82 Å (180° apart). Fe has 6 O at 2.01 Å [FeO₆ octahedron, angles 83 to 97°]. O has 1 Cu at 1.82 Å and 3 Fe at 2.01 Å. The shortest Cu–Cu distance is 3.01 Å, Fe–Fe 3.01 Å and Cu–Fe 3.33 Å.", "Formation energy: −1.302 eV per atom, from fcc Cu (space group Fm-3m), ferromagnetic bcc Fe (space group Im-3m) and O₂ molecules.", "Magnetism: antiferromagnetic, with no net moment. Spins are parallel out to 5.21 Å, and opposed in all of the Fe–Fe pairs at 5.94 Å and in none at 6.01 Å. The spins form alternating (001) layers, 5.7 Å apart. The moments within atomic spheres, whose radii are about 0.4 of each atom's shortest bond and so grow with it, are Fe ±4.03, O ±0.28 μB. The orders were searched in r²SCAN and in r²SCAN with a U, and the latter's best with opposed spins was then relaxed in HSEsol, as were parallel spins. In HSEsol it lies 3.2 meV per Fe below them. In r²SCAN itself, the best order with opposed spins lies 34 meV per Fe below parallel spins.", "r²SCAN had relaxed the crystal to 11.32 Å³ per atom.", "Band gap (HSEsol): 1.78 eV, indirect. The least direct gap is 1.79 eV. That is in the zone of the magnetic cell, which is twice as large as the crystal's primitive cell and folds its bands. On this structure r²SCAN's gap is 0.60 eV, and its least direct gap is 0.62 eV."]}, "run_times": {"this_calculation": ["r²SCAN single point, 16 runs: from 1 s (4 atoms, 256 k-points, light settings) to 58 s (16 atoms, 64 k-points, spin-polarised) on 4 vCPUs, summing to 4.8 min.", "r²SCAN single point, 4 runs (spin-polarised): from 8 s (8 atoms, 432 k-points) to 23 s (16 atoms, 216 k-points) on 16 vCPUs (AMD EPYC), summing to 60 s.", "r²SCAN relaxation (4 atoms, 400 k-points, spin-polarised, 5 steps): 21 s on 4 vCPUs (AMD EPYC).", "r²SCAN relaxation, 2 runs (spin-polarised, 7 steps): 19 s (8 atoms, 200 k-points) and 61 s (16 atoms, 120 k-points) on 16 vCPUs (AMD EPYC).", "r²SCAN+U single point, 14 runs: from 6 s (4 atoms, 196 k-points, light settings) to 80 s (16 atoms, 64 k-points, spin-polarised, light settings) on 4 vCPUs (Intel Xeon), summing to 7.1 min.", "HSEsol single point, 4 runs (spin-polarised): from 29 s (4 atoms, 256 k-points) to 4.5 min (16 atoms, 64 k-points) on 16 vCPUs, summing to 8.5 min.", "PBEsol+U single point, 2 runs (spin-polarised): 2 s (4 atoms, 50 k-points) and 7 s (16 atoms, 16 k-points) on 4 vCPUs (AMD EPYC).", "HSEsol single point, 2 runs (8 atoms, 128 k-points, spin-polarised): 1.7 to 2.0 min each on 16 vCPUs (Intel Xeon).", "PBEsol+U single point (8 atoms, 25 k-points, spin-polarised): 2 s on 4 vCPUs (Intel Xeon).", "HSEsol relaxation, 2 runs (spin-polarised, 4 steps): 2.6 min (4 atoms, 256 k-points) and 12 min (16 atoms, 64 k-points) on 16 vCPUs (Intel Xeon).", "HSEsol relaxation (8 atoms, 128 k-points, spin-polarised, 4 steps): 4.6 min on 16 vCPUs (Intel Xeon).", "r²SCAN single point, 2 runs (8 atoms, spin-polarised): 10 s (128 k-points) and 21 s (432 k-points) on 4 vCPUs (Intel Xeon).", "r²SCAN single point with band energies, 2 runs (8 atoms, 432 k-points, spin-polarised): 30 s (bands at 162 k-points) and 40 s (bands at 32 k-points) on 4 vCPUs (Intel Xeon).", "HSEsol single point with band energies (8 atoms, 100 k-points, bands at 2 k-points, spin-polarised): 3.2 min on 16 vCPUs (Intel Xeon).", "Together these used 11 vCPU-hours."]}}